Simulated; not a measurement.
{"formula": "Y2CuAu3Ge4", "space_group": "P-4m2", "property": "electric field gradients and quadrupole couplings", "method": {"name": "r²SCAN", "program": "dft", "known_error": "These runs use's own PAW data, which differ from the ground state's."}, "notes": ["The gradients are for atoms at rest. Vzz is the tensor's principal value of largest size. A coupling is the size of eQVzz/h, for the isotope's tabulated quadrupole moment Q (Stone, IAEA, INDC(NDS)-0833, 2021). A site's number counts its element's sites in the structure's order.", "Spin–orbit coupling is left out, which can move the gradients at and beside Au. In our tests it moved some heavy elements' by next to nothing, and Bi's in Bi₂Se₃ by over half."], "caution": "Some of these results are doubtful; see the notes after them.", "values": {"sites": {"Y": {"Vzz_1e21_V_per_m2": 3.25, "asymmetry": 0.24}, "Cu": {"Vzz_1e21_V_per_m2": -0.99, "asymmetry": 0.0, "isotope": "63Cu", "quadrupole_coupling_size_MHz": 5.27, "highest_NQR_line_MHz": 2.63}, "Au1": {"Vzz_1e21_V_per_m2": -9.92, "asymmetry": 0.0, "Vzz_axis": "along c", "isotope": "197Au", "quadrupole_coupling_size_MHz": 131, "highest_NQR_line_MHz": 65.6}, "Au2": {"Vzz_1e21_V_per_m2": -14.5, "asymmetry": 0.02, "Vzz_axis": "along c (towards a neighbouring Ge)", "isotope": "197Au", "quadrupole_coupling_size_MHz": 191, "highest_NQR_line_MHz": 95.7}, "Ge1": {"Vzz_1e21_V_per_m2": -7.29, "asymmetry": 0.0, "isotope": "73Ge", "quadrupole_coupling_size_MHz": 34.5, "highest_NQR_line_MHz": 5.75}, "Ge2": {"Vzz_1e21_V_per_m2": -7.07, "asymmetry": 0.0, "isotope": "73Ge", "quadrupole_coupling_size_MHz": 33.5, "highest_NQR_line_MHz": 5.59}, "Ge3": {"Vzz_1e21_V_per_m2": -2.2, "asymmetry": 0.55, "isotope": "73Ge", "quadrupole_coupling_size_MHz": 10.4, "highest_NQR_line_MHz": 1.7}}}, "structure": {"cell": {"a": 4.144, "c": 11.203}, "sites": [["Y", "2g", 0, 0.5, 0.2253], ["Cu", "1a", 0, 0, 0], ["Au", "1b", 0.5, 0.5, 0], ["Au", "2g", 0, 0.5, 0.648], ["Ge", "1c", 0.5, 0.5, 0.5], ["Ge", "1d", 0, 0, 0.5], ["Ge", "2g", 0, 0.5, 0.8687]], "relaxed_in": "r²SCAN", "starting_structure": "a calculated one from the Alexandria database"}, "ground_state": {"method": "r²SCAN", "program": "dft", "energy_above_hull_meV_per_atom": 71, "magnetic_order": "none"}, "notes_on_the_results": {"notes": ["By Löwdin's projections in the DFT code, Au1's d orbitals hold 9.57 electrons, and dxy + dx²−y² − (dxz + dyz)/2 − dz² is +0.05, with z along the axis of Vzz; Au2's d orbitals hold 9.54 electrons, and dxy + dx²−y² − (dxz + dyz)/2 − dz² is +0.05, with z along the axis of Vzz. These counts move charge from anions to cations, so they compare only between sites with like neighbours, and to about 0.03 electron. A positive imbalance makes Vzz more positive, but uneven p orbitals, which aren't counted, often outweigh it.", "The gradient at Au1 and Au2 is less sure than the known error says. Those of linear gold(I) were 11 to 38% too small, and those of square-planar gold(III) up to 1.9 mm/s off, most of all where the measured one is near zero.", "At Y, Cu, Ge1, Ge2 and Ge3, a coarser mesh of k-points may change the gradient by up to a quarter, or by 0.04 × 10²¹ V/m² where it is small."]}, "run_times": {"this_property": ["r²SCAN single point with electric field gradients (10 atoms, 1,960 k-points): 6.0 min on 4 vCPUs (Intel Xeon).", "r²SCAN single point with electric field gradients on a coarser k-mesh as a check (10 atoms, 968 k-points): 56 s on 4 vCPUs (Intel Xeon).", "r²SCAN single point (10 atoms, 432 k-points): 44 s on 4 vCPUs (AMD EPYC).", "Together these used 31 vCPU-minutes."]}}